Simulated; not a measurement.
{"material": "Two layers of MoS₂, parallel, in a vertical field", "series": ["Two layers of MoS₂, parallel: the vertical field changes"], "method": "Plane-wave PAW DFT in VASP, for free-standing layers, in r²SCAN+rVV10, rev-vdW-DF2 and LDA at 380 eV and 12×12 k-points. Each method's structures were relaxed with no field or carriers, and their atoms are held, so only the electrons respond. A uniform field is applied across the layers, with a dipole correction. The stated field is the one in the vacuum, which is D/ε₀, and is positive upward. HSE06 gives single points on the r²SCAN+rVV10 structures, at 350 eV and 9×9 k-points. Levels are generalised Kohn–Sham ones, on the mesh and the lines of symmetry, or for HSE06 on its mesh and at the main method's edges and valleys. There is no spin or spin–orbit coupling. Each layer's type of structure is assumed, and it may never have been made in that form. The FFT grids are set by hand, so that compared runs share them, and VASP warns wherever one is under its accurate size.", "definitions": "A stacking's letters are its planes' sites from the bottom, with capitals for the anions and a space between layers. Two layers are parallel if the sites run the same way from the first plane of each to its second. In the eclipsed stacking the facing anions lie over each other, and the hollow ones are a third and two thirds of the cell's long diagonal from it. The bridge lies midway between the hollows. The second hollow is the first's mirror image, and so has these gaps and energies, and the opposite steps, at the opposite fields. The potential's step is the electrostatic potential in the vacuum above less that below, and so is positive where the dipole points up. Here the applied field's own drop is taken out, so the step has the layers' own dipole and the induced one. The screened thickness is the step's slope against the field, which for a uniform slab is its thickness times 1 − 1/ε. A gap is null where it wasn't calculated, or where the vacuum's own levels come near the conduction edge. Each list runs over the stated points.", "known_errors": ["The response to a field wasn't checked against measurements. With no field, r²SCAN+rVV10's steps are 10% off measured ones in bilayers and 20% in thicker stacks, for BN and dichalcogenides. It puts MoS₂'s above those of WS₂, MoSe₂ and WSe₂, where the one study of all four puts it lowest.", "With the atoms held, the lattice's own response is missing.", "Band edges and gaps weren't checked against measurements. These methods' gaps, HSE06's included, are usually under a free layer's quasiparticle gap."], "fields_V_per_nm": [-2, -1, -0.4, 0, 0.4, 1, 2], "first hollow (AbA BcB)": {"potential's_step_mV": {"r²SCAN+rVV10": [-2100.1, -1077.2, -463.5, -54.3, 354.9, 968.4, 1991.2], "LDA": [-2157.4, -1120.9, -499.1, -84.5, 330.1, 951.7, 1988.2], "HSE06": [-2074.0, null, null, -49.7, null, null, 1974.3]}, "screened_thickness_A": {"r²SCAN+rVV10": 10.23, "LDA": 10.36, "HSE06": 10.12}, "gap_eV": {"r²SCAN+rVV10": [1.236, 1.296, 1.322, 1.3, 1.276, 1.239, 1.171], "LDA": [1.174, 1.174, 1.17, 1.166, 1.16, 1.149, 1.124], "HSE06": [1.637, null, null, 1.715, null, null, 1.577]}}, "energies_meV_per_cell": {"the bridge over the first hollow (AbA BcB)": {"r²SCAN+rVV10": [15.02, 14.77, 14.61, 14.51, 14.4, 14.25, 13.98], "LDA": [20.32, 19.95, 19.72, 19.56, 19.4, 19.16, 18.74]}}, "r²SCAN+rVV10_structure_of_the_first_hollow": {"cell_A": [[2.7463, -1.5856, 0.0], [2.7463, 1.5856, 0.0], [0.0, 0.0, 24.0]], "fractional_positions": {"S": "0.0000 0.0000 0.3053; 0.0000 0.0000 0.4352; 0.3333 0.3333 0.5648; 0.3333 0.3333 0.6947", "Mo": "0.3333 0.3333 0.3702; 0.6667 0.6667 0.6297"}}, "run_times": ["r²SCAN+rVV10 relaxation in VASP, 2 runs (3 atoms): 91 to 117 s each on 8 vCPUs (AMD EPYC).", "r²SCAN+rVV10 relaxation in VASP (6 atoms): 178 s on 16 vCPUs (AMD EPYC).", "r²SCAN+rVV10 relaxation in VASP (6 atoms): 136 s on 32 vCPUs (AMD EPYC).", "r²SCAN+rVV10 single point and bands in a field in VASP, 6 runs (6 atoms): 116 to 218 s each on 16 vCPUs (AMD EPYC).", "r²SCAN+rVV10 single point and bands in VASP (6 atoms): 86 s on 16 vCPUs (Intel Xeon).", "r²SCAN+rVV10 single point and bands in a field in VASP, 6 runs (6 atoms): 93 to 141 s each on 32 vCPUs (AMD EPYC, Intel Xeon).", "r²SCAN+rVV10 single point and bands in VASP (6 atoms): 125 s on 32 vCPUs (Intel Xeon).", "rev-vdW-DF2 relaxation in VASP, 2 runs (3 to 6 atoms): 71 to 109 s each on 8 vCPUs (AMD EPYC).", "rev-vdW-DF2 relaxation in VASP (6 atoms): 140 s on 16 vCPUs (AMD EPYC).", "rev-vdW-DF2 single point and bands in a field in VASP, 6 runs (6 atoms): 99 to 143 s each on 8 vCPUs (AMD EPYC).", "rev-vdW-DF2 single point and bands in VASP (6 atoms): 85 s on 8 vCPUs (AMD EPYC).", "rev-vdW-DF2 single point and bands in a field in VASP, 6 runs (6 atoms): 67 to 162 s each on 16 vCPUs (AMD EPYC, Intel Xeon).", "rev-vdW-DF2 single point and bands in VASP (6 atoms): 78 s on 16 vCPUs (AMD EPYC).", "LDA relaxation in VASP, 2 runs (3 to 6 atoms): 29 to 81 s each on 8 vCPUs (AMD EPYC).", "LDA relaxation in VASP (6 atoms): 97 s on 16 vCPUs (AMD EPYC).", "LDA single point and bands in a field in VASP, 6 runs (6 atoms): 56 to 193 s each on 8 vCPUs (AMD EPYC, Intel Xeon).", "LDA single point and bands in VASP (6 atoms): 75 s on 8 vCPUs (AMD EPYC).", "LDA single point and bands in a field in VASP, 6 runs (6 atoms): 51 to 71 s each on 16 vCPUs (AMD EPYC, Intel Xeon).", "LDA single point and bands in VASP (6 atoms): 78 s on 16 vCPUs (AMD EPYC).", "HSE06-D3(BJ) single point in VASP, 3 runs (6 atoms): 910 to 1,579 s each on 32 vCPUs (AMD EPYC)."]}